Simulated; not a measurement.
{"formula": "CuGaS2", "space_group": "I-42d", "property": "relaxed structure and ground state", "method": {"name": "vdW-DF-cx", "program": "VASP 6.6.1", "in_general": "The crystal is relaxed with density functional theory in VASP, a plane-wave PAW code, using vdW-DF-cx, a nonlocal van der Waals functional, with spin. DFT starts from a learned potential's guess (PET-MAD or PET-OMat) where that lies near the starting structure, and from the starting structure too where the guess goes far. A few collinear magnetic orders are tried wherever a moment survives, and the relaxation keeps the starting symmetry unless such an order lowers it. All this is at 0 K, for perfectly ordered crystals, without zero-point energy, spin–orbit coupling or a Hubbard U. VASP gives the energies, forces and stresses, and our own optimiser moves the atoms and the cell, with the stress corrected for the finite cutoff."}, "structure": {"cell": {"a": 5.31, "c": 10.521}, "sites": [["Cu", "4a", 0, 0, 0], ["Ga", "4b", 0, 0, 0.5], ["S", "8d", 0.2467, 0.25, 0.125]], "relaxed_in": "vdW-DF-cx", "starting_structure": "a measured one from the Crystallography Open Database", "before_relaxation": {"space_group": "I-42d", "cell": {"a": 5.347, "c": 10.474}, "sites": [["Cu", "4a", 0, 0, 0], ["Ga", "4b", 0, 0, 0.5], ["S", "8d", 0.2538, 0.25, 0.125]]}}, "values": {"volume_Å3_per_atom": 18.54, "density_g_per_cm3": 4.42, "formation_energy_eV_per_atom": -0.606, "band_gap_eV": 0.8, "least_direct_gap_eV": 0.8, "magnetic_order": "none"}, "measured": ["Measured at an unlisted temperature: a = 5.347 Å and c = 10.474 Å (Abrahams and Bernstein, The Journal of Chemical Physics, 1973; COD 9009886). The relaxed volume is 0.9% smaller. In the measured cell, the relaxed fractional coordinates put every atom within 0.04 Å of its measured place."], "notes_on_the_results": {"notes": ["Relaxed CuGaS₂: space group I-42d, 8 atoms in the primitive cell, 18.54 Å³ per atom, 4.42 g/cm³", "Neighbours: Cu has 4 S at 2.28 Å [CuS₄ tetrahedron]. Ga has 4 S at 2.30 Å [GaS₄ tetrahedron]. S has 2 Cu at 2.28 Å and 2 Ga at 2.30 Å. The shortest Cu–Cu distance is 3.74 Å, Cu–Ga 3.74 Å and Ga–Ga 3.74 Å.", "Formation energy: −0.606 eV per atom, from fcc Cu (space group Fm-3m), α-Ga (space group Cmce) and orthorhombic S₈ (space group Fddd).", "Magnetism: no moments survive from a start with parallel spins.", "Band gap (vdW-DF-cx): 0.80 eV, direct, at Γ."]}, "run_times": {"this_calculation": ["VASP, vdW-DF-cx single point, 3 runs (8 atoms): from 34 s (32 k-points, spin-polarised, light settings) to 64 s (128 k-points) on 16 vCPUs, summing to 2.2 min.", "The learned potential PET-OMat, finite-difference Hessian to precondition DFT's relaxation (8 atoms): 13 s on 4 vCPUs (AMD EPYC).", "VASP, vdW-DF-cx relaxation (8 atoms, 75 k-points, 3 steps): 54 s on 16 vCPUs (AMD EPYC).", "VASP, vdW-DF-cx single point with band energies (8 atoms, 147 k-points, bands at 93 k-points): 58 s on 16 vCPUs (Intel Xeon).", "Together these used 66 vCPU-minutes."]}}